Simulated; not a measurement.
{"formula": "BaMn(CO3)F2", "space_group": "P6_3/m", "property": "altermagnetism and spin splitting", "method": {"name": "r²SCAN+U (U = 1.7 eV on Mn)", "program": "dft", "known_error": "Its classing of a given order agreed with a second analysis for all 137 antiferromagnets in our tests, so it is as sure as the calculated order and structure."}, "notes": ["These values belong to the calculated collinear order, which may well not be the real one, and another order would have others.", "The remaining notes are on the crystal's structure and ground state.", "In our tests on oxides of divalent Mn or Ni, the gap in r²SCAN with a U was mostly too narrow, by up to 1.8 eV.", "r²SCAN+U can choose the wrong magnetic order, or give one to a crystal that really has none."], "values": {"is_altermagnet": false, "largest_spin_moment_within_a_sphere_μB": 4.15}, "structure": {"cell": {"a": 4.916, "c": 9.855}, "sites": [["Ba", "2b", 0, 0, 0], ["Mn", "2c", "1/3", "2/3", 0.25], ["C", "2d", "2/3", "1/3", 0.25], ["O", "6h", 0.373, 0.1278, 0.25], ["F", "4f", "1/3", "2/3", 0.042]], "relaxed_in": "r²SCAN+U (U = 1.7 eV on Mn)", "starting_structure": "a measured one from the Crystallography Open Database"}, "ground_state": {"method": "r²SCAN+U", "program": "dft", "energy_above_hull_meV_per_atom": 7, "magnetic_order": "antiferromagnetic"}, "notes_on_the_results": {"notes": ["In the calculated order, spins are opposed in 2/3 of the Mn–Mn pairs at 4.92 Å and in half at 5.69 Å. The real crystal's pattern can be another.", "It isn't an altermagnet, since a translation takes one spin's atoms to the other's, which makes the two spins' bands the same at every k-point. None of the orders that were searched is one."]}}